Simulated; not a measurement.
{"material": "Pt on AlGaSb₂(110)", "family": "semiconductors under one contact", "design": {"semiconductor": "AlGaSb2", "face": "(110)", "contact": "Pt"}, "name": "Pt on AlGaSb₂(110)", "semiconductor": "AlGaSb2", "semiconductor_face": "(110)", "contact": "Pt", "contact_structure": "fcc", "contact_space_group": "Fm-3m", "spin": "none, so any magnetic order is left out", "terminating_element": null, "segregated_element": null, "method": "Periodic cells of alternating semiconductor and contact, each with two interfaces and its own orientation of the contact, which takes the strain. The learned potential PET-MAD chose each cell's endings and arrangement. Our DFT code then relaxed all but the semiconductor's middle in r²SCAN (PAW, 480 eV). A barrier joins r²SCAN's Fermi level to the bulk's HSE06 band edges through the electrostatic potential in that middle, with spin–orbit coupling in the valence edge. It and the interface energy are means of the cell's two interfaces. The interface energy is against the bulk semiconductor and the strained contact, whose strain energy is the learned potential's, at the chemical potentials given, which are in the middle of any range that is left free, and against the pure element for any added atoms. That with no reservoir has each cell at the potentials that favour it least, of those that the two crystals allow with the difference between the two mixed elements held as given. A relaxation has settled once its forces are under 0.12 eV/Å and the next step promises under 0.03 eV, or once they are under 0.35 eV/Å and two steps have gained under 0.03 eV.", "check_against_measurements": {"summary": "The calculated electron barriers were compared with 84 published values, for cleanly laid metals and a few silicides on 16 semiconductors, and their difference between two semiconductors under one contact was 0.42 eV off (root mean square), or 0.38 eV without two partly finished cases. Diamond, SiC, GaN and ZnO were then set aside, as their barriers had been 0.6 to 1.2 eV off in separate checks of changing the contact, and on the other eleven it was 0.30 eV off, against 0.58 eV for predicting none, with barriers that were 0.16 eV too low on average, and nearly 0.4 eV on ZnS, ZnTe and CdTe. The difference between two contacts on one III–V crystal was worse than predicting none, and so was that between two nitrides or other such compounds on Si or Ge. On Ge, counting a later comparison, six of the seven contacts that were calculated under 0.35 eV measure 0.49 to 0.60. The ordered alloys, InAs, GaSb, AlSb, AlP, BP, BAs, BeTe, CdSe, the polar faces of CdS, compound contacts on any of these but Si and Ge, hole barriers, interface energies and the effect of changing the face are unchecked.", "properties": {"electron barrier": {"bar": "missed, with an error in a change of 0.42 eV, against a bar of 0.40 and 1.50 for predicting no change, once two partly finished cases are counted", "least_change_taken_as_resolved": "0.45 eV"}}, "failed": {"a barrier's change between two contacts on one III–V crystal": "an error in a change of 0.22 eV, against a bar of 0.40 and 0.17 for predicting no change", "a barrier's change between two nitrides or other such compounds on Si or Ge": "an error in a change of 0.36 eV, against a bar of 0.40 and 0.26 for predicting no change"}}, "notes": ["every interface is clean and at 0 K; the search lets the outer 3 to 4 Å of each crystal mix, which for a reactive metal can take up most or all of the contact, as that may be only 11 Å thick", "the search is short and can miss the lowest arrangement, and the barriers have no image lowering or band bending", "the k-mesh is shifted to leave out the zone's centre, so states at a band's very edge aren't sampled; a negative barrier means that the Fermi level lies in the band, and its size is rough", "VASP supplied the band edges' small steps from the k-mesh to the true extrema, and the spin–orbit shift", "the two mixed elements' chemical potentials differ as the energies of formation of AlSb and GaSb do, or as nearly as the contact allows", "AlGaSb₂ is an ordered crystal, which stands for the alloy with equal parts", "a parent compound's calculated gap is 0.2 to 0.4 eV too narrow, so this crystal's is probably narrower than the real alloy's"], "caution": "Some of these results are doubtful; see the notes after them.", "electron_barrier_eV": 0.54, "hole_barrier_eV": 0.31, "hse06_band_gap_eV": 0.85, "interface_energy_J_per_m2": null, "interface_energy_with_no_reservoir_J_per_m2": null, "values_are": "means over the cells", "cells_without_a_result": 0, "barrier_standard_error_eV": 0.1, "barrier_standard_error_is": "from the 0.14 eV by which such a contact's cells usually scatter", "chemical_potentials_against_the_elements_eV": {"Al": -0.3, "Ga": -0.23, "Sb": -0.23, "Pt": 0.0}, "cells": [{"contact_face": "(111)", "contact_strains_percent": [2.6, -2.8], "area_angstrom2": 107.2, "formula": "Al29Ga24Pt96Sb52", "electron_barrier_eV": 0.54, "hole_barrier_eV": 0.3, "interface_energy_J_per_m2": null, "depth_of_the_deepest_atom_whose_bonding_differs_from_the_bulks_angstrom": 4.4, "k_mesh": [4, 2, 1], "largest_force_eV_per_angstrom": 0.057, "relaxation_settled": true, "thickest_mixed_layer_angstrom": 7.5, "contact_atoms": 96, "contact_atoms_over_3.6_angstrom_from_the_semiconductors": 16, "structure_from_the_learned_potential": {"lattice_angstrom": [[4.358, 6.152, 0.0], [-13.075, 6.152, 0.0], [-2.895, -2.528, 39.637]], "species": ["Al", "Sb", "Pt", "Pt", "Pt", "Pt", "Pt", "Pt", "Pt", "Sb", "Pt", "Sb", "Pt", "Pt", "Pt", "Pt", "Pt", "Pt", "Pt", "Al", "Pt", "Sb", "Al", "Pt", "Pt", "Pt", "Pt", "Al", "Ga", "Pt", "Al", "Ga", "Ga", "Pt", "Pt", "Pt", "Pt", "Pt", "Ga", "Sb", "Pt", "Al", "Pt", "Pt", "Sb", "Pt", "Al", "Sb", "Al", "Pt", "Pt", "Pt", "Pt", "Sb", "Sb", "Sb", "Sb", "Sb", "Ga", "Sb", "Sb", "Sb", "Ga", "Ga", "Ga", "Sb", "Al", "Sb", "Al", "Sb", "Al", "Sb", "Al", "Ga", "Sb", "Ga", "Sb", "Ga", "Sb", "Ga", "Sb", "Sb", "Al", "Sb", "Al", "Sb", "Al", "Sb", "Al", "Ga", "Sb", "Ga", "Sb", "Ga", "Sb", "Ga", "Sb", "Sb", "Al", "Sb", "Al", "Sb", "Al", "Sb", "Al", "Ga", "Sb", "Ga", "Sb", "Ga", "Sb", "Ga", "Sb", "Sb", "Al", "Sb", "Sb", "Sb", "Al", "Al", "Al", "Pt", "Pt", "Pt", "Sb", "Sb", "Ga", "Pt", "Pt", "Sb", "Ga", "Sb", "Sb", "Ga", "Sb", "Pt", "Pt", "Pt", "Pt", "Pt", "Pt", "Pt", "Al", "Pt", "Al", "Pt", "Sb", "Pt", "Al", "Al", "Sb", "Pt", "Al", "Pt", "Pt", "Pt", "Pt", "Pt", "Pt", "Pt", "Pt", "Pt", "Pt", "Pt", "Pt", "Pt", "Pt", "Sb", "Ga", "Pt", "Pt", "Pt", "Pt", "Pt", "Pt", "Pt", "Pt", "Pt", "Pt", "Pt", "Pt", "Pt", "Pt", "Pt", "Pt", "Pt", "Pt", "Pt", "Pt", "Pt", "Pt", "Pt", "Pt", "Pt", "Pt", "Pt", "Pt", "Pt", "Pt", "Pt", "Pt"], "cartesian_positions_angstrom": [[-0.823, 4.542, -17.308], [-10.172, 6.491, -17.156], [-5.544, 5.659, -17.043], [-0.019, 7.026, -17.059], [-1.861, 9.03, -17.103], [-3.35, 3.583, -17.098], [-8.104, 9.082, -17.05], [-2.79, 6.369, -16.928], [0.548, 2.367, -17.085], [-1.811, 1.113, -17.027], [-8.4, 11.829, -16.884], [-5.566, 8.383, -16.903], [-8.407, 4.425, -16.932], [1.85, 4.721, -16.78], [-7.645, 6.736, -15.584], [-10.267, 8.541, -15.473], [-6.552, 10.584, -15.296], [-1.375, 2.915, -15.153], [-0.983, 5.652, -14.901], [-2.111, 7.924, -14.923], [-4.517, 7.19, -14.772], [-3.563, 4.693, -14.791], [0.967, 3.864, -14.558], [-6.233, 4.336, -14.667], [-3.953, 1.932, -14.55], [0.632, 1.063, -14.419], [3.375, 4.952, -14.395], [-8.164, 8.845, -14.276], [-8.684, 4.27, -14.244], [-9.667, 6.541, -13.614], [-1.789, 1.097, -13.429], [-6.449, 6.604, -13.358], [-7.435, 11.222, -13.08], [0.595, 5.784, -12.753], [-3.226, 8.587, -12.76], [-6.069, 9.016, -12.809], [-0.142, 2.959, -12.402], [-10.435, 9.118, -12.516], [-5.553, 3.862, -12.218], [-2.175, 4.496, -12.122], [-7.799, 5.215, -11.83], [-1.383, 7.139, -11.779], [-3.607, 2.274, -11.839], [-0.186, 0.26, -11.649], [-8.479, 7.746, -11.334], [-10.489, 5.599, -11.021], [-4.555, 7.563, -10.954], [2.095, 4.891, -10.815], [-11.552, 7.895, -10.673], [-5.546, 5.453, -10.24], [-2.42, 8.705, -10.043], [-6.47, 8.926, -10.002], [-2.728, 5.761, -9.845], [-8.215, 10.975, -9.567], [-8.709, 4.322, -9.455], [-4.006, 3.358, -9.463], [-0.509, 4.24, -9.281], [-10.845, 7.912, -7.836], [-4.4, 6.046, -7.763], [-6.522, 7.685, -7.702], [-2.166, 7.654, -7.655], [-2.084, 1.641, -7.683], [-8.765, 6.255, -7.526], [0.099, 6.226, -7.536], [-12.932, 6.345, -7.433], [-8.716, 4.62, -5.448], [-6.537, 9.228, -5.448], [-4.358, 4.62, -5.448], [-6.537, 3.076, -5.448], [-8.716, 10.772, -5.448], [2.179, 3.076, -5.448], [0.0, 4.62, -5.448], [-2.179, 3.076, -5.448], [-8.716, 6.152, -3.269], [-6.537, 7.684, -3.269], [-4.358, 6.152, -3.269], [-2.179, 7.684, -3.269], [4.358, 6.152, -3.269], [-10.896, 7.684, -3.269], [0.0, 6.152, -3.269], [-2.179, 1.532, -3.269], [-8.716, 4.62, -1.09], [-6.537, 9.228, -1.09], [-4.358, 4.62, -1.09], [-6.537, 3.076, -1.09], [-8.716, 10.772, -1.09], [2.179, 3.076, -1.09], [0.0, 4.62, -1.09], [-2.179, 3.076, -1.09], [-8.716, 6.152, 1.09], [-6.537, 7.684, 1.09], [-4.358, 6.152, 1.09], [-2.179, 7.684, 1.09], [4.358, 6.152, 1.09], [-10.896, 7.684, 1.09], [0.0, 6.152, 1.09], [-2.179, 1.532, 1.09], [-8.716, 4.62, 3.269], [-6.537, 9.228, 3.269], [-4.358, 4.62, 3.269], [-6.537, 3.076, 3.269], [-8.716, 10.772, 3.269], [2.179, 3.076, 3.269], [0.0, 4.62, 3.269], [-2.179, 3.076, 3.269], [-8.716, 6.152, 5.448], [-6.537, 7.684, 5.448], [-4.358, 6.152, 5.448], [-2.179, 7.684, 5.448], [4.358, 6.152, 5.448], [-10.896, 7.684, 5.448], [0.0, 6.152, 5.448], [-2.179, 1.532, 5.448], [0.171, 4.632, 7.593], [-6.449, 9.305, 7.63], [-8.734, 10.728, 7.628], [-3.912, 5.043, 7.724], [-8.506, 4.588, 7.73], [-2.251, 2.918, 7.716], [-10.856, 8.97, 7.876], [-2.42, 8.654, 7.926], [-4.592, 2.942, 9.058], [-0.353, 2.64, 9.245], [-3.399, 6.858, 9.453], [-6.102, 7.288, 9.498], [-0.753, 6.616, 9.627], [-0.062, 0.159, 9.729], [-10.993, 7.998, 10.13], [-7.799, 5.391, 10.256], [-8.649, 8.854, 10.766], [1.034, 4.183, 10.767], [-2.466, 2.604, 10.758], [-4.222, 9.11, 10.927], [-5.705, 4.135, 11.045], [-10.467, 5.605, 11.157], [3.205, 4.976, 11.652], [-3.35, 4.989, 11.583], [-2.075, 7.744, 11.769], [0.772, 6.521, 11.884], [-0.094, 1.558, 11.949], [-6.846, 7.185, 12.229], [-9.687, 7.33, 13.016], [-4.242, 7.038, 13.027], [-5.357, 9.398, 13.287], [-7.974, 5.228, 13.37], [-7.627, 11.656, 13.346], [-1.322, 5.428, 13.348], [-2.333, 2.74, 13.375], [-7.99, 9.17, 13.527], [-4.724, 2.285, 13.47], [1.527, 3.072, 13.505], [-5.449, 4.905, 13.477], [2.833, 6.431, 13.651], [-2.731, 8.845, 14.251], [-7.634, 7.101, 15.193], [-3.407, 6.169, 15.245], [1.299, 4.927, 15.423], [-9.738, 9.041, 15.464], [-0.718, 6.953, 15.49], [-4.175, 3.467, 15.559], [-7.083, 9.949, 15.622], [-10.646, 6.457, 15.583], [-8.72, 4.557, 15.653], [4.01, 5.641, 15.652], [0.454, 2.152, 15.674], [-1.418, 4.144, 15.63], [-2.279, 1.436, 15.703], [-5.108, 8.106, 15.82], [-6.214, 4.971, 15.864], [-9.5, 7.559, 17.86], [-10.323, 4.894, 18.002], [-6.81, 8.356, 17.926], [1.685, 3.346, 17.89], [-12.231, 6.796, 17.994], [-8.704, 10.239, 17.952], [-1.06, 2.594, 17.965], [2.472, 6.022, 17.891], [-2.959, 4.521, 17.909], [-3.845, 1.828, 17.909], [-0.254, 5.299, 17.845], [-4.84, 6.408, 17.854], [-5.682, 3.73, 17.94], [-2.178, 7.214, 17.836], [-7.579, 5.7, 17.923], [-3.996, 9.166, 17.999], [-11.087, 7.974, 20.288], [-7.547, 11.389, 20.392], [-8.342, 8.649, 20.264], [0.138, 3.722, 20.24], [-0.688, 1.013, 20.334], [2.801, 4.505, 20.27], [-2.546, 2.985, 20.288], [0.939, 6.472, 20.15], [-4.441, 4.98, 20.258], [-0.915, 8.422, 20.29], [-1.757, 5.675, 20.223], [-6.34, 6.858, 20.238], [-7.156, 4.214, 20.35], [-3.584, 7.697, 20.272], [-9.198, 6.03, 20.274], [-5.623, 9.5, 20.359]]}, "structure_relaxed_in_r2scan": {"lattice_angstrom": [[4.358, 6.152, 0.0], [-13.075, 6.152, 0.0], [-2.975, -2.5, 39.633]], "species": ["Al", "Sb", "Pt", "Pt", "Pt", "Pt", "Pt", "Pt", "Pt", "Sb", "Pt", "Sb", "Pt", "Pt", "Pt", "Pt", "Pt", "Pt", "Pt", "Al", "Pt", "Sb", "Al", "Pt", "Pt", "Pt", "Pt", "Al", "Ga", "Pt", "Al", "Ga", "Ga", "Pt", "Pt", "Pt", "Pt", "Pt", "Ga", "Sb", "Pt", "Al", "Pt", "Pt", "Sb", "Pt", "Al", "Sb", "Al", "Pt", "Pt", "Pt", "Pt", "Sb", "Sb", "Sb", "Sb", "Sb", "Ga", "Sb", "Sb", "Sb", "Ga", "Ga", "Ga", "Sb", "Al", "Sb", "Al", "Sb", "Al", "Sb", "Al", "Ga", "Sb", "Ga", "Sb", "Ga", "Sb", "Ga", "Sb", "Sb", "Al", "Sb", "Al", "Sb", "Al", "Sb", "Al", "Ga", "Sb", "Ga", "Sb", "Ga", "Sb", "Ga", "Sb", "Sb", "Al", "Sb", "Al", "Sb", "Al", "Sb", "Al", "Ga", "Sb", "Ga", "Sb", "Ga", "Sb", "Ga", "Sb", "Sb", "Al", "Sb", "Sb", "Sb", "Al", "Al", "Al", "Pt", "Pt", "Pt", "Sb", "Sb", "Ga", "Pt", "Pt", "Sb", "Ga", "Sb", "Sb", "Ga", "Sb", "Pt", "Pt", "Pt", "Pt", "Pt", "Pt", "Pt", "Al", "Pt", "Al", "Pt", "Sb", "Pt", "Al", "Al", "Sb", "Pt", "Al", "Pt", "Pt", "Pt", "Pt", "Pt", "Pt", "Pt", "Pt", "Pt", "Pt", "Pt", "Pt", "Pt", "Pt", "Sb", "Ga", "Pt", "Pt", "Pt", "Pt", "Pt", "Pt", "Pt", "Pt", "Pt", "Pt", "Pt", "Pt", "Pt", "Pt", "Pt", "Pt", "Pt", "Pt", "Pt", "Pt", "Pt", "Pt", "Pt", "Pt", "Pt", "Pt", "Pt", "Pt", "Pt", "Pt", "Pt", "Pt"], "cartesian_positions_angstrom": [[-0.783, 4.507, -17.327], [-10.131, 6.462, -17.135], [-5.551, 5.604, -17.091], [0.001, 6.998, -17.108], [-1.835, 8.995, -17.114], [-3.386, 3.598, -17.084], [-8.078, 9.074, -17.048], [-2.816, 6.38, -16.942], [0.611, 2.332, -17.068], [-1.806, 1.127, -17.088], [-8.393, 11.817, -16.905], [-5.562, 8.339, -16.91], [-8.387, 4.367, -16.943], [1.91, 4.701, -16.78], [-7.623, 6.715, -15.625], [-10.227, 8.497, -15.456], [-6.498, 10.592, -15.311], [-1.376, 2.901, -15.211], [-0.934, 5.652, -14.994], [-2.134, 7.9, -14.932], [-4.536, 7.142, -14.776], [-3.492, 4.682, -14.75], [0.972, 3.811, -14.589], [-6.201, 4.311, -14.7], [-3.968, 1.949, -14.59], [0.613, 1.046, -14.476], [3.289, 4.981, -14.36], [-8.11, 8.854, -14.35], [-8.66, 4.237, -14.241], [-9.664, 6.522, -13.627], [-1.805, 1.11, -13.436], [-6.472, 6.551, -13.381], [-7.461, 11.23, -13.144], [0.527, 5.814, -12.799], [-3.254, 8.551, -12.751], [-6.092, 8.974, -12.815], [-0.17, 2.946, -12.455], [-10.457, 9.075, -12.548], [-5.606, 3.827, -12.228], [-2.18, 4.489, -12.07], [-7.8, 5.213, -11.784], [-1.398, 7.148, -11.734], [-3.631, 2.275, -11.846], [-0.191, 0.239, -11.675], [-8.396, 7.784, -11.433], [-10.504, 5.532, -11.068], [-4.587, 7.537, -10.926], [2.038, 4.863, -10.879], [-11.53, 7.839, -10.712], [-5.572, 5.4, -10.202], [-2.445, 8.692, -10.011], [-6.46, 8.918, -9.951], [-2.744, 5.75, -9.791], [-8.264, 10.956, -9.596], [-8.729, 4.331, -9.43], [-4.027, 3.325, -9.458], [-0.52, 4.242, -9.262], [-10.849, 7.914, -7.843], [-4.411, 6.028, -7.76], [-6.524, 7.661, -7.68], [-2.16, 7.624, -7.63], [-2.075, 1.648, -7.691], [-8.774, 6.252, -7.525], [0.121, 6.208, -7.552], [-12.922, 6.334, -7.464], [-8.716, 4.62, -5.448], [-6.537, 9.228, -5.448], [-4.358, 4.62, -5.448], [-6.537, 3.076, -5.448], [-8.716, 10.772, -5.448], [2.179, 3.076, -5.448], [0.0, 4.62, -5.448], [-2.179, 3.076, -5.448], [-8.716, 6.152, -3.269], [-6.537, 7.684, -3.269], [-4.358, 6.152, -3.269], [-2.179, 7.684, -3.269], [4.358, 6.152, -3.269], [-10.896, 7.684, -3.269], [0.0, 6.152, -3.269], [-2.179, 1.532, -3.269], [-8.716, 4.62, -1.09], [-6.537, 9.228, -1.09], [-4.358, 4.62, -1.09], [-6.537, 3.076, -1.09], [-8.716, 10.772, -1.09], [2.179, 3.076, -1.09], [0.0, 4.62, -1.09], [-2.179, 3.076, -1.09], [-8.716, 6.152, 1.09], [-6.537, 7.684, 1.09], [-4.358, 6.152, 1.09], [-2.179, 7.684, 1.09], [4.358, 6.152, 1.09], [-10.896, 7.684, 1.09], [0.0, 6.152, 1.09], [-2.179, 1.532, 1.09], [-8.716, 4.62, 3.269], [-6.537, 9.228, 3.269], [-4.358, 4.62, 3.269], [-6.537, 3.076, 3.269], [-8.716, 10.772, 3.269], [2.179, 3.076, 3.269], [0.0, 4.62, 3.269], [-2.179, 3.076, 3.269], [-8.716, 6.152, 5.448], [-6.537, 7.684, 5.448], [-4.358, 6.152, 5.448], [-2.179, 7.684, 5.448], [4.358, 6.152, 5.448], [-10.896, 7.684, 5.448], [0.0, 6.152, 5.448], [-2.179, 1.532, 5.448], [0.132, 4.591, 7.616], [-6.438, 9.315, 7.646], [-8.725, 10.738, 7.631], [-3.958, 5.038, 7.717], [-8.515, 4.614, 7.73], [-2.306, 2.916, 7.724], [-10.828, 9.003, 7.827], [-2.411, 8.683, 7.908], [-4.629, 2.975, 9.104], [-0.444, 2.588, 9.266], [-3.384, 6.862, 9.424], [-6.12, 7.291, 9.464], [-0.77, 6.593, 9.595], [-0.108, 0.091, 9.759], [-11.064, 7.871, 9.956], [-7.806, 5.397, 10.286], [-8.775, 8.745, 10.862], [1.008, 3.994, 10.874], [-2.53, 2.563, 10.796], [-4.225, 9.095, 10.922], [-5.681, 4.187, 11.083], [-10.396, 5.698, 11.366], [3.148, 4.957, 11.654], [-3.276, 5.027, 11.571], [-2.023, 7.804, 11.726], [0.711, 6.48, 11.88], [-0.059, 1.528, 11.924], [-6.756, 7.178, 12.214], [-9.553, 7.319, 13.28], [-4.148, 7.037, 13.051], [-5.316, 9.392, 13.291], [-7.848, 5.219, 13.38], [-7.699, 11.684, 13.403], [-1.333, 5.43, 13.415], [-2.289, 2.742, 13.394], [-7.916, 9.182, 13.531], [-4.684, 2.212, 13.504], [1.55, 3.019, 13.554], [-5.357, 4.893, 13.477], [2.824, 6.414, 13.672], [-2.679, 8.866, 14.268], [-7.544, 7.183, 15.332], [-3.341, 6.168, 15.295], [1.36, 4.947, 15.459], [-9.706, 9.095, 15.53], [-0.654, 6.941, 15.556], [-4.161, 3.457, 15.574], [-7.024, 9.993, 15.609], [-10.624, 6.504, 15.696], [-8.68, 4.632, 15.643], [4.041, 5.687, 15.719], [0.514, 2.217, 15.77], [-1.382, 4.154, 15.686], [-2.229, 1.457, 15.736], [-5.019, 8.149, 15.806], [-6.158, 5.038, 15.876], [-9.475, 7.583, 17.906], [-10.311, 4.903, 17.998], [-6.773, 8.358, 17.903], [1.731, 3.378, 17.942], [-12.205, 6.819, 18.051], [-8.657, 10.264, 17.975], [-1.051, 2.582, 17.996], [2.5, 6.041, 17.948], [-2.956, 4.502, 17.919], [-3.832, 1.819, 17.921], [-0.242, 5.282, 17.902], [-4.813, 6.406, 17.834], [-5.682, 3.733, 17.926], [-2.154, 7.209, 17.884], [-7.578, 5.704, 17.947], [-3.987, 9.161, 17.978], [-11.073, 7.964, 20.301], [-7.555, 11.379, 20.414], [-8.33, 8.646, 20.265], [0.137, 3.686, 20.24], [-0.706, 0.991, 20.377], [2.798, 4.484, 20.297], [-2.564, 2.968, 20.275], [0.926, 6.448, 20.175], [-4.508, 4.916, 20.231], [-0.934, 8.386, 20.292], [-1.77, 5.643, 20.254], [-6.367, 6.831, 20.216], [-7.212, 4.168, 20.318], [-3.617, 7.64, 20.254], [-9.19, 6.026, 20.264], [-5.642, 9.487, 20.28]]}}, {"contact_face": "(110)", "contact_strains_percent": [-4.2, -4.4], "area_angstrom2": 80.4, "formula": "Al24Ga19Pt68Sb38", "electron_barrier_eV": 0.53, "hole_barrier_eV": 0.32, "interface_energy_J_per_m2": null, "rough_electron_barriers_at_the_semiconductors_upper_and_lower_faces_from_the_field_in_its_middle_eV": [0.6, 0.46], "depth_of_the_deepest_atom_whose_bonding_differs_from_the_bulks_angstrom": 4.5, "k_mesh": [4, 4, 1], "largest_force_eV_per_angstrom": 0.062, "relaxation_settled": true, "thickest_mixed_layer_angstrom": 6.1, "contact_atoms": 68, "contact_atoms_over_3.6_angstrom_from_the_semiconductors": 17, "structure_from_the_learned_potential": {"lattice_angstrom": [[4.358, 6.152, 0.0], [-8.716, 6.152, 0.0], [-2.491, 5.023, 39.743]], "species": ["Pt", "Pt", "Pt", "Pt", "Pt", "Pt", "Pt", "Pt", "Al", "Al", "Al", "Ga", "Pt", "Pt", "Pt", "Ga", "Pt", "Pt", "Al", "Pt", "Pt", "Al", "Sb", "Al", "Sb", "Ga", "Pt", "Sb", "Pt", "Pt", "Pt", "Pt", "Sb", "Sb", "Al", "Sb", "Sb", "Al", "Sb", "Sb", "Sb", "Ga", "Sb", "Ga", "Ga", "Sb", "Al", "Sb", "Al", "Sb", "Al", "Ga", "Sb", "Ga", "Sb", "Ga", "Sb", "Sb", "Al", "Sb", "Al", "Sb", "Al", "Ga", "Sb", "Ga", "Sb", "Ga", "Sb", "Sb", "Al", "Sb", "Al", "Sb", "Al", "Ga", "Sb", "Ga", "Sb", "Ga", "Sb", "Sb", "Al", "Sb", "Al", "Sb", "Al", "Ga", "Pt", "Sb", "Pt", "Pt", "Ga", "Pt", "Pt", "Sb", "Sb", "Sb", "Ga", "Pt", "Pt", "Al", "Pt", "Al", "Pt", "Sb", "Pt", "Pt", "Ga", "Al", "Pt", "Pt", "Pt", "Sb", "Pt", "Pt", "Al", "Pt", "Pt", "Pt", "Pt", "Pt", "Pt", "Pt", "Pt", "Pt", "Pt", "Pt", "Pt", "Pt", "Pt", "Pt", "Pt", "Pt", "Pt", "Pt", "Pt", "Pt", "Pt", "Pt", "Pt", "Pt", "Pt", "Pt", "Pt", "Pt", "Pt", "Pt", "Pt"], "cartesian_positions_angstrom": [[1.557, 6.048, -17.178], [-2.754, 4.511, -17.152], [-4.912, 10.729, -17.122], [-0.611, 7.541, -17.148], [-0.602, 2.96, -17.109], [-7.255, 7.491, -16.925], [-2.75, 9.199, -17.172], [-5.023, 6.044, -17.117], [-2.824, 6.844, -16.07], [1.616, 3.773, -16.061], [-0.761, 0.68, -15.923], [-4.888, 3.7, -16.034], [-0.725, 5.239, -15.528], [-2.765, 2.278, -15.498], [-5.073, 8.432, -15.625], [-7.096, 5.305, -15.712], [-4.594, 10.895, -14.186], [1.631, 5.868, -14.273], [-0.4, 7.452, -14.427], [-2.559, 8.91, -14.438], [-4.726, 5.948, -14.409], [-2.662, 4.394, -14.249], [0.242, 3.749, -13.35], [-5.208, 8.409, -13.236], [-5.295, 3.987, -12.68], [-2.688, 7.088, -12.739], [-3.073, 2.321, -12.532], [3.468, 6.797, -12.558], [-1.768, 4.851, -11.934], [-3.398, 9.499, -11.783], [-4.743, 6.372, -11.64], [2.372, 3.979, -11.681], [-0.363, 7.059, -11.051], [-6.707, 7.701, -10.622], [-2.372, 3.079, -10.227], [-4.416, 11.258, -10.165], [0.271, 4.53, -9.884], [-1.979, 8.996, -9.875], [-4.385, 4.756, -9.568], [-2.164, 1.657, -7.805], [-6.543, 7.73, -7.662], [0.068, 6.17, -7.631], [-2.184, 7.673, -7.578], [-0.034, 0.048, -7.6], [-4.391, 6.248, -7.456], [-4.358, 4.62, -5.448], [-2.179, 9.228, -5.448], [-4.358, 10.772, -5.448], [2.179, 3.076, -5.448], [0.0, 4.62, -5.448], [-2.179, 3.076, -5.448], [-4.358, 6.152, -3.269], [-2.179, 7.684, -3.269], [4.358, 6.152, -3.269], [-6.537, 7.684, -3.269], [0.0, 6.152, -3.269], [2.179, 7.684, -3.269], [-4.358, 4.62, -1.09], [-2.179, 9.228, -1.09], [-4.358, 10.772, -1.09], [2.179, 3.076, -1.09], [0.0, 4.62, -1.09], [-2.179, 3.076, -1.09], [-4.358, 6.152, 1.09], [-2.179, 7.684, 1.09], [4.358, 6.152, 1.09], [-6.537, 7.684, 1.09], [0.0, 6.152, 1.09], [2.179, 7.684, 1.09], [-4.358, 4.62, 3.269], [-2.179, 9.228, 3.269], [-4.358, 10.772, 3.269], [2.179, 3.076, 3.269], [0.0, 4.62, 3.269], [-2.179, 3.076, 3.269], [-4.358, 6.152, 5.448], [-2.179, 7.684, 5.448], [4.358, 6.152, 5.448], [-6.537, 7.684, 5.448], [0.0, 6.152, 5.448], [2.179, 7.684, 5.448], [-4.054, 4.461, 7.462], [-2.013, 9.33, 7.517], [-0.044, 4.564, 7.659], [-1.946, 2.661, 7.811], [-4.821, 11.221, 7.895], [-6.682, 8.962, 8.008], [-5.597, 5.784, 9.155], [-7.743, 6.967, 9.224], [-2.962, 7.299, 9.267], [2.567, 6.989, 9.442], [-2.98, 10.083, 9.605], [0.229, 6.126, 9.909], [-5.323, 8.092, 10.172], [1.023, 3.356, 10.375], [-1.555, 3.061, 10.781], [2.686, 5.115, 11.413], [-1.194, 9.202, 11.39], [-7.504, 5.788, 11.455], [-1.676, 6.637, 11.514], [-3.389, 4.49, 11.882], [-4.161, 6.951, 12.216], [-4.057, 9.535, 12.37], [-6.515, 8.672, 12.472], [-5.704, 4.959, 13.218], [-1.206, 1.953, 13.396], [1.441, 4.652, 13.651], [-7.647, 6.876, 13.64], [-0.481, 6.291, 13.616], [-3.704, 3.661, 14.284], [-2.872, 6.048, 14.256], [-5.151, 7.545, 14.462], [-0.982, 4.059, 14.935], [-3.134, 10.157, 14.922], [1.196, 7.412, 14.933], [3.47, 5.637, 15.02], [1.257, 2.664, 15.326], [-5.109, 5.038, 16.052], [-3.104, 7.965, 16.306], [-0.943, 6.504, 16.319], [-7.371, 6.46, 16.377], [1.247, 4.953, 16.45], [-5.313, 9.485, 16.475], [-0.885, 1.83, 16.546], [-3.078, 3.402, 16.609], [3.442, 5.689, 17.998], [1.262, 2.609, 18.032], [1.197, 7.22, 18.002], [-0.9, 4.197, 17.999], [-0.945, 8.785, 17.877], [-3.085, 5.726, 17.905], [-3.052, 10.32, 17.944], [-5.273, 7.193, 17.92], [1.267, 4.946, 19.52], [-0.931, 1.836, 19.535], [-0.942, 6.485, 19.517], [-3.127, 3.383, 19.537], [-3.097, 7.996, 19.446], [-5.26, 4.923, 19.458], [-5.272, 9.52, 19.484], [-7.438, 6.447, 19.477], [-0.91, 4.182, 20.964], [1.232, 7.22, 21.055], [-3.091, 5.713, 21.038], [-0.94, 8.742, 21.059], [-5.262, 7.22, 20.998], [-3.093, 10.286, 20.966], [1.293, 2.611, 21.018], [3.444, 5.674, 21.026]]}, "structure_relaxed_in_r2scan": {"lattice_angstrom": [[4.358, 6.152, 0.0], [-8.716, 6.152, 0.0], [-2.48, 5.023, 39.72]], "species": ["Pt", "Pt", "Pt", "Pt", "Pt", "Pt", "Pt", "Pt", "Al", "Al", "Al", "Ga", "Pt", "Pt", "Pt", "Ga", "Pt", "Pt", "Al", "Pt", "Pt", "Al", "Sb", "Al", "Sb", "Ga", "Pt", "Sb", "Pt", "Pt", "Pt", "Pt", "Sb", "Sb", "Al", "Sb", "Sb", "Al", "Sb", "Sb", "Sb", "Ga", "Sb", "Ga", "Ga", "Sb", "Al", "Sb", "Al", "Sb", "Al", "Ga", "Sb", "Ga", "Sb", "Ga", "Sb", "Sb", "Al", "Sb", "Al", "Sb", "Al", "Ga", "Sb", "Ga", "Sb", "Ga", "Sb", "Sb", "Al", "Sb", "Al", "Sb", "Al", "Ga", "Sb", "Ga", "Sb", "Ga", "Sb", "Sb", "Al", "Sb", "Al", "Sb", "Al", "Ga", "Pt", "Sb", "Pt", "Pt", "Ga", "Pt", "Pt", "Sb", "Sb", "Sb", "Ga", "Pt", "Pt", "Al", "Pt", "Al", "Pt", "Sb", "Pt", "Pt", "Ga", "Al", "Pt", "Pt", "Pt", "Sb", "Pt", "Pt", "Al", "Pt", "Pt", "Pt", "Pt", "Pt", "Pt", "Pt", "Pt", "Pt", "Pt", "Pt", "Pt", "Pt", "Pt", "Pt", "Pt", "Pt", "Pt", "Pt", "Pt", "Pt", "Pt", "Pt", "Pt", "Pt", "Pt", "Pt", "Pt", "Pt", "Pt", "Pt", "Pt"], "cartesian_positions_angstrom": [[1.536, 6.044, -17.187], [-2.787, 4.5, -17.122], [-4.942, 10.72, -17.134], [-0.62, 7.539, -17.179], [-0.604, 2.971, -17.106], [-7.252, 7.498, -16.931], [-2.771, 9.183, -17.182], [-5.034, 6.028, -17.086], [-2.83, 6.858, -16.066], [1.6, 3.768, -16.08], [-0.764, 0.669, -15.943], [-4.911, 3.678, -16.035], [-0.768, 5.258, -15.52], [-2.758, 2.258, -15.501], [-5.061, 8.445, -15.623], [-7.126, 5.281, -15.752], [-4.587, 10.915, -14.162], [1.599, 5.796, -14.323], [-0.393, 7.464, -14.445], [-2.531, 8.927, -14.409], [-4.727, 5.977, -14.376], [-2.692, 4.376, -14.261], [0.266, 3.64, -13.405], [-5.192, 8.422, -13.224], [-5.295, 4.016, -12.648], [-2.691, 7.042, -12.81], [-3.081, 2.359, -12.514], [3.374, 6.742, -12.547], [-1.663, 4.862, -12.006], [-3.411, 9.495, -11.74], [-4.711, 6.405, -11.622], [2.343, 3.96, -11.698], [-0.35, 7.075, -11.05], [-6.685, 7.704, -10.599], [-2.306, 3.161, -10.228], [-4.43, 11.288, -10.17], [0.295, 4.537, -9.892], [-1.968, 8.988, -9.86], [-4.378, 4.731, -9.54], [-2.166, 1.675, -7.807], [-6.561, 7.695, -7.651], [0.084, 6.163, -7.633], [-2.169, 7.662, -7.57], [-0.058, 0.04, -7.6], [-4.381, 6.254, -7.455], [-4.358, 4.62, -5.448], [-2.179, 9.228, -5.448], [-4.358, 10.772, -5.448], [2.179, 3.076, -5.448], [0.0, 4.62, -5.448], [-2.179, 3.076, -5.448], [-4.358, 6.152, -3.269], [-2.179, 7.684, -3.269], [4.358, 6.152, -3.269], [-6.537, 7.684, -3.269], [0.0, 6.152, -3.269], [2.179, 7.684, -3.269], [-4.358, 4.62, -1.09], [-2.179, 9.228, -1.09], [-4.358, 10.772, -1.09], [2.179, 3.076, -1.09], [0.0, 4.62, -1.09], [-2.179, 3.076, -1.09], [-4.358, 6.152, 1.09], [-2.179, 7.684, 1.09], [4.358, 6.152, 1.09], [-6.537, 7.684, 1.09], [0.0, 6.152, 1.09], [2.179, 7.684, 1.09], [-4.358, 4.62, 3.269], [-2.179, 9.228, 3.269], [-4.358, 10.772, 3.269], [2.179, 3.076, 3.269], [0.0, 4.62, 3.269], [-2.179, 3.076, 3.269], [-4.358, 6.152, 5.448], [-2.179, 7.684, 5.448], [4.358, 6.152, 5.448], [-6.537, 7.684, 5.448], [0.0, 6.152, 5.448], [2.179, 7.684, 5.448], [-4.145, 4.476, 7.45], [-2.131, 9.425, 7.454], [-0.078, 4.558, 7.645], [-2.024, 2.704, 7.807], [-4.808, 11.197, 7.884], [-6.703, 8.981, 7.999], [-5.615, 5.778, 9.231], [-7.749, 7.002, 9.252], [-2.974, 7.283, 9.259], [2.574, 7.017, 9.409], [-2.955, 10.036, 9.641], [0.287, 6.075, 9.927], [-5.294, 8.121, 10.164], [1.037, 3.392, 10.372], [-1.546, 3.06, 10.789], [2.706, 5.13, 11.418], [-1.143, 9.168, 11.398], [-7.504, 5.756, 11.454], [-1.66, 6.604, 11.474], [-3.388, 4.511, 11.86], [-4.139, 6.94, 12.231], [-4.051, 9.498, 12.372], [-6.516, 8.702, 12.474], [-5.734, 4.939, 13.188], [-1.181, 2.002, 13.451], [1.426, 4.698, 13.64], [-7.646, 6.892, 13.613], [-0.551, 6.327, 13.631], [-3.73, 3.637, 14.254], [-2.911, 6.025, 14.29], [-5.163, 7.538, 14.455], [-0.971, 4.091, 14.972], [-3.067, 10.167, 14.991], [1.195, 7.384, 14.896], [3.488, 5.608, 14.996], [1.269, 2.675, 15.34], [-5.099, 5.02, 16.036], [-3.11, 7.956, 16.292], [-0.938, 6.505, 16.334], [-7.369, 6.443, 16.355], [1.256, 4.96, 16.452], [-5.302, 9.478, 16.464], [-0.886, 1.809, 16.531], [-3.078, 3.383, 16.575], [3.436, 5.682, 17.996], [1.265, 2.602, 18.014], [1.206, 7.219, 18.005], [-0.89, 4.171, 17.986], [-0.943, 8.79, 17.874], [-3.085, 5.707, 17.888], [-3.069, 10.308, 17.947], [-5.286, 7.182, 17.893], [1.265, 4.939, 19.515], [-0.937, 1.82, 19.528], [-0.936, 6.471, 19.481], [-3.122, 3.393, 19.512], [-3.101, 7.977, 19.42], [-5.262, 4.926, 19.446], [-5.278, 9.517, 19.479], [-7.444, 6.438, 19.475], [-0.912, 4.177, 20.954], [1.231, 7.21, 21.041], [-3.08, 5.713, 21.026], [-0.934, 8.73, 21.023], [-5.251, 7.224, 20.978], [-3.106, 10.258, 20.957], [1.289, 2.61, 20.996], [3.429, 5.657, 21.028]]}}], "notes_on_the_results": {"why_null": "Values of interface_energy_J_per_m2 and interface_energy_with_no_reservoir_J_per_m2 that aren't known to be sound are left out.", "notes": ["in all of its cells the two crystals have mixed, so the interface isn't abrupt: the barrier there is that of the mixed layer found, and not of the contact's own crystal and face, and the interface energy includes the heat of that reaction, as far as this thin cell and short search let it go", "the search could add or remove atoms at the chemical potentials given, as if from a reservoir"]}, "run_times": ["structure search with the learned potential PET-MAD, 8 runs (149 to 209 atoms): 648 to 1,568 s each on 16 vCPUs (AMD EPYC, Intel Xeon).", "r²SCAN relaxation in our DFT code (201 atoms): 755 s on 60 vCPUs (Intel Xeon).", "r²SCAN single point in our DFT code (201 atoms): 835 s on 60 vCPUs (Intel Xeon).", "r²SCAN relaxation in our DFT code (149 atoms): 415 s on 16 vCPUs (Intel Xeon).", "r²SCAN single point in our DFT code (149 atoms): 223 s on 60 vCPUs (Intel Xeon)."]}